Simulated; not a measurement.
{"formula": "KInSe2", "space_group": "C2/c", "property": "an insulator's quasiparticle gap, as photoemission measures it", "method": {"name": "G₀W₀, starting from the crystal as relaxed in r²SCAN+rVV10", "program": "dft", "settings": {"start": "HSE06"}, "as_run": ["G₀W₀ from HSE06, by the DFT code, on the structure that r²SCAN+rVV10 relaxed in the DFT code, with the screening's full dependence on frequency and without spin–orbit coupling or phonons."], "by_quantity": ["band gap, least direct gap: G₀W₀ from HSE06"], "in_general": "One step of many-body perturbation theory corrects a starting functional's band edges for screened exchange and correlation. Excitons, phonons and spin–orbit coupling, which usually lower absorption edges, are left out. Started from r²SCAN it averaged 0.1 eV above 24 simple solids' measured gaps, and started from HSE06 0.3, scattering by 0.2. From r²SCAN, shallow filled d levels left gaps too narrow, by 1.4 eV in CuCl and 0.5 in ZnO, probably partly because our basis is incomplete. The DFT code calculates the quasiparticle levels. Our own scripts extrapolate them in plane waves and k-points, interpolate the corrections onto the crystal's denser bands, and for heavy atoms may estimate spin–orbit coupling from its effect in r²SCAN."}, "notes": ["G₀W₀ from HSE06, by the DFT code, on the structure that r²SCAN+rVV10 relaxed in the DFT code, with the screening's full dependence on frequency and without spin–orbit coupling or phonons."], "structure": {"cell": {"a": 11.438, "b": 11.441, "c": 15.463, "beta": 98.7}, "sites": [["K", "8f", 0.0174, 0.1684, 0.3853], ["K", "8f", 0.232, 0.416, 0.1218], ["In", "8f", 0.1019, 0.1977, 0.6515], ["In", "8f", 0.146, 0.4461, 0.8425], ["Se", "4e", 0, 0.4131, 0.25], ["Se", "4e", 0, 0.9402, 0.25], ["Se", "8f", 0.0587, 0.3107, 0.9495], ["Se", "8f", 0.1989, 0.0599, 0.5505], ["Se", "8f", 0.238, 0.1737, 0.2596]], "relaxed_in": "r²SCAN+rVV10", "starting_structure": "a measured one from the Crystallography Open Database"}, "values": {"band_gap_by_G₀W₀_from_HSE06_in_eV": 3.31, "least_direct_gap_by_G₀W₀_from_HSE06_in_eV": 3.31, "excess_of_the_least_direct_gap_over_the_band_gap_by_G₀W₀_from_HSE06_in_eV": 0}, "notes_on_the_results": {"notes": ["Band gap by G₀W₀: 3.31 eV, direct, at Γ.", "In HSE06, G₀W₀'s two edge states lie 2.53 eV apart. With bare exact exchange in place of HSE06's exchange and correlation they would lie 8.1 eV apart, so screening takes back 4.7 eV. The quasiparticles' weights Z are 0.79 at the top and 0.82 at the bottom.", "Convergence: 9 k-points, with the screening and the empty bands cut off at 100 eV, give an unconverged 3.26 eV. Extrapolating the mesh, from 4 and 9 points, changes that by +0.01 eV. Extrapolating the basis, by runs with harder PAW files and cutoffs of up to 260 eV on a coarser mesh, from r²SCAN, and by a remainder that is fitted to higher cutoffs in small cells, changes it by +0.05 eV. The numerical error is about ±0.05 eV, mostly from the basis.", "Spin–orbit coupling narrows r²SCAN's gap by 0.09 eV."], "on_the_method": {"caveats": ["The numerical error is about ±0.05 eV, mostly from the basis."], "uncertainty_of_the_calculation": {"band gap": "0.05 eV"}}}, "run_times": {"this_calculation": ["G₀W₀@HSE06 quasiparticle energies with their ground state (32 atoms, 2 k-points, 2,487 bands, 100 eV screening cutoff): 1.8 min on 16 vCPUs (AMD EPYC).", "G₀W₀@HSE06 quasiparticle energies with their ground state, 2 runs (32 atoms, 2,487 bands, 100 eV screening cutoff): 1.8 min (9 k-points) and 1.9 min (4 k-points) on 60 vCPUs (AMD EPYC).", "G₀W₀@r²SCAN quasiparticle energies with their ground state, 2 runs (32 atoms, 1 k-point): 30 s (2,692 bands, 105 eV screening cutoff) and 36 s (2,487 bands, 100 eV screening cutoff) on 16 vCPUs (AMD EPYC).", "G₀W₀@r²SCAN quasiparticle energies with their ground state, 2 runs (32 atoms, 1 k-point): 1.8 min (5,061 bands, 165 eV screening cutoff) and 4.0 min (9,769 bands, 260 eV screening cutoff) on 60 vCPUs (AMD EPYC).", "r²SCAN+rVV10 single point with band energies (32 atoms, 12 k-points, bands at 3 k-points): 14 s on 16 vCPUs (AMD EPYC).", "r²SCAN single point (32 atoms, 12 k-points): 15 s on 4 vCPUs (AMD EPYC).", "r²SCAN single point (32 atoms, 48 k-points): 14 s on 16 vCPUs (AMD EPYC).", "r²SCAN single point with band energies, 2 runs (32 atoms, 12 k-points): 17 s (bands at 5 k-points) and 41 s (bands at 36 k-points) on 16 vCPUs (AMD EPYC).", "r²SCAN+SOC single point with band energies (32 atoms, 12 k-points, with a search for the band edges over many further k-points): 51 s on 16 vCPUs (AMD EPYC).", "Together these used 11 vCPU-hours."]}}